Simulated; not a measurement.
{"formula": "BaCaAu3", "space_group": "Cmcm", "property": "optical response and colour of a metal", "method": {"name": "r²SCAN", "program": "dft", "known_error": "In our tests on 21 metals, its reflectance near 633 nm missed the measured one by 4 percentage points in the median, but by 19 to 28 in copper, TiN and AuAl₂, and in an earlier test by 38 in VN."}, "notes": ["The spectrum is that of independent particles, without local fields or spin–orbit coupling. The free electrons' damping isn't calculated, but taken as 0.1 eV. The transitions between bands are smeared by 0.1 eV, and their lifetimes, which would smooth peaks and dips, are left out.", "A reflectance is a flat surface's at normal incidence, and the colour is that of its mirror reflection in daylight. They and ε are means over polarisations. The film is free-standing and has that mean ε, and the sunlight is AM1.5G. The sphere is far smaller than the wavelength, and a value for a range is a mean over photon energy.", "r²SCAN puts the filled d bands of Au too high, so any transitions from them begin too low, in a true metal by some tenths of an eV.", "The lowest plasmon is taken as the first energy at which ε₁ rises through zero with an ε₂ under 2, or under 5 if that zero is sharp. The strongest peak of energy loss can lie far higher. Over 8 eV ε₁ often grazes zero, so the plasmon can be many eV wide, and another zero could have counted. Its energy hasn't been tested against measurement."], "values": {"unscreened_plasma_energy_of_free_electrons_eV": 3.7, "least_unscreened_plasma_energy_over_polarisations_eV": 3.25, "polarisation_of_plasmon_and_onset": "along c", "lowest_plasmon_eV": 8.95, "interband_onset_eV": null, "reflectance_percent": {"450 nm": 41, "550 nm": 46, "633 nm": 49, "650 nm": 50}, "permittivity_at_633_nm": {"ε1": -3.8, "ε2": 11}, "interband_ε2": {"0.5 eV": 51, "0.75 eV": 29, "1 eV": 15, "1.25 eV": 17, "1.5 eV": 17, "2 eV": 10, "3 eV": 6.5, "5 eV": 5.5}, "plasmonic_quality_−ε1/ε2_at_633_nm": 0.35, "colour_CIELAB": {"L*": 74, "a*": 2, "b*": 6, "C*": 7}, "sunlight_absorbed_by_an_opaque_piece_percent": 47, "daylight_through_a_10_nm_film_percent": 44, "width_of_hyperbolic_range_eV": 0.0, "absorption_of_a_small_sphere_in_water_um2_per_um3": {"400 to 700 nm": 27, "700 to 1350 nm": 10}, "mean_interband_ε2_from_800_to_2500_nm": 23}, "structure": {"cell": {"a": 4.114, "b": 28.327, "c": 4.659}, "sites": [["Ba", "4c", 0, 0.0754, 0.25], ["Ca", "4c", 0, 0.793, 0.25], ["Au", "4c", 0, 0.3727, 0.25], ["Au", "4c", 0, 0.4725, 0.25], ["Au", "4c", 0, 0.6859, 0.25]], "relaxed_in": "r²SCAN", "starting_structure": "a calculated one from the Alexandria database"}, "ground_state": {"method": "r²SCAN", "program": "dft", "energy_above_hull_meV_per_atom": 11, "magnetic_order": "none"}, "notes_on_the_results": {"notes": ["The free electrons' plasma energy is 3.70 eV (3.2 along a, 3.6 along b and 4.2 along c). The plasmon is given for light polarised along c, where the crystal conducts best. That polarisation's ε₁ first rises through zero at 7.39 eV, but with an ε₂ of 2.0 that is too damped to count as a plasmon. With such a loss a zero counts only if its width is under a fifth of its energy, and this one's width is 3.80 eV. The lowest zero that is sharp, or has little loss, is the plasmon at 8.95 eV. By axis, the lowest plasmons are: none under 8 eV (a zero at 1.73 eV is too damped) along a, 7.48 eV (a zero at 1.10 eV is too damped) along b and none under 8 eV (a zero at 7.39 eV is too damped) along c.", "Up to 8 eV, the mean ε₂ of the transitions between bands has a local peak of 6.2 at 4.2 eV. For light polarised along c, the ε₂ of the transitions between bands is already over 1 at 0.3 eV, the lowest energy that is looked at, so no onset is given. A clear window, in which it stays under 1 just above the plasmon, is looked for only where the plasmon lies under 5 eV.", "At 633 nm, by axis, ε is 1.4 + 5.9i along a, −10 + 12i along b and −2.3 + 14i along c. Depending on the polarisation, it reflects 29% along a, 67% along b and 52% along c, a contrast of 38 points.", "The absorption of a small sphere of it in water has no strong, clear peak between 0.5 and 5 eV, but rises to 70 μm² per μm³ by 5 eV. The sphere's plasmon needs ε₁ near −3.5 and a small ε₂.", "From 1.74 eV to 6.21 eV, ε₁ is negative for one polarisation and positive for another, and that is the widest of several such stretches. But to count as hyperbolic it has to be larger in size than ε₂ in both, and no such range is 0.05 eV wide. Within that stretch it comes nearest at 2.32 eV, where ε is 3.1 + 5.9i along a, −5.6 + 7.7i along b and −2.3 + 9.1i along c."]}, "run_times": {"this_property": ["r²SCAN single point with independent-particle optics (10 atoms, 384 k-points, 192-point k-mesh for the optics, 173 bands, k·p interpolation between the k-points): 2.8 min on 4 vCPUs (AMD EPYC)."]}}